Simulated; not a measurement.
{"formula": "Zr2Ta4C3P3", "space_group": "C2/c", "property": "plasma frequency and Fermi velocity", "method": {"name": "r²SCAN", "program": "The DFT code and BoltzTraP2 26.3.1", "known_error": "In our tests on 28 metals, its plasma frequencies missed the measured ones by 13% in the median and were mostly too high, most of all in the magnets Fe and FeSn, at 1.7 and 2.6 times the measured."}, "notes": ["BoltzTraP2 interpolated the bands from 3944 irreducible k-points. The sums over the Fermi surface are at 300 K, without spin–orbit coupling. The plasma frequency is Drude's, unscreened. All electrons are taken to have one mean free path λ, which isn't calculated. Correlations that make electrons heavier are left out."], "structure": {"cell": {"a": 10.004, "b": 5.78, "c": 12.186, "beta": 105.86}, "sites": [["Zr", "8f", 0.0468, 0.0819, 0.8941], ["Ta", "8f", 0.1163, 0.4143, 0.0984], ["Ta", "8f", 0.2184, 0.4181, 0.4017], ["C", "4c", 0.25, 0.25, 0], ["C", "8f", 0.0853, 0.2562, 0.5], ["P", "4e", 0, 0.5702, 0.25], ["P", "8f", 0.1736, 0.0903, 0.2505]], "relaxed_in": "r²SCAN", "starting_structure": "a calculated one from the Open Quantum Materials Database"}, "values": {"plasma_frequency_eV": 3.7, "rms_fermi_velocity_1e5_m_per_s": 5.65, "resistivity_times_mean_free_path_1e-16_ohm_m2": 21.1, "lowest_plasma_frequency_eV": 3.36, "highest_plasma_frequency_eV": 3.86, "resistivity_times_mean_free_path_along_best_axis_1e-16_ohm_m2": 19.2, "resistivity_times_mean_free_path_along_worst_axis_1e-16_ohm_m2": 26.0}, "ground_state": {"method": "r²SCAN", "program": "dft", "energy_above_hull_meV_per_atom": 34, "magnetic_order": "none"}, "notes_on_the_results": {"notes": ["The plasma frequency is 3.86 eV along b, 3.85 along a and 3.36 normal to the ab plane, with a root mean square of 3.70. On their own k-mesh, these sums have 0.23 states per eV and atom at the Fermi level.", "The resistivity times λ is 19.2 × 10⁻¹⁶ Ω m² along a, 19.4 along b and 26.0 normal to the ab plane, with a harmonic mean of 21.1."]}, "run_times": {"this_property": ["r²SCAN single point with band energies, 14 runs (24 atoms, 144 k-points): from 23 s (bands at 72 k-points) to 1.7 min (bands at 788 k-points) on 16 vCPUs (AMD EPYC), summing to 14 min.", "BoltzTraP2, band interpolation and Boltzmann transport, 4 runs (24 atoms): from 3 s (10 bands, 72 irreducible k-points) to 13 s (11 bands, 1,392 irreducible k-points) on 4 vCPUs (AMD EPYC), summing to 25 s.", "BoltzTraP2, band interpolation and Boltzmann transport (24 atoms, 11 bands, 3,944 irreducible k-points): 67 s on 32 vCPUs (AMD EPYC).", "Together these used 4.3 vCPU-hours."]}}